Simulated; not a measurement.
{"film": "amorphous In–Ga–Zn oxide (In:Ga:Zn = 3:2:1)", "defect": "two H in an oxygen vacancy", "method": "Plane-wave PAW DFT in VASP 6.6.1, with the potentials In_d, Ga_d_GW, Zn, O and H, at 450 eV, in a periodic amorphous cell of about 72 metal atoms, made self-consistent at the one k-point (¼, ¼, ¼). Each run begins with a rough one in PBEsol, which in a charged cell gives a BRMIX warning, as it starts from neutral atoms. Every run is a single point at a structure that r²SCAN relaxed in our DFT code, in a cell that a learned potential had quenched. A defect's structure is a minimum from a search about one site. It needn't be the lowest there, nor its charge the stable one. The cell has one defect for about 100 O, and a uniform background cancels any charge. Its O are matched to the perfect film's by the least movement, which also names any vacant site, and a distance from the defect is from the nearest of that site and its H. r²SCAN and LAK are meta-GGAs, and HSE06 is a screened hybrid. A quadrupole coupling, as NMR sees it, is C_Q = eQV_zz/h, where V_zz is the largest principal value in size of the electric field gradient at the nucleus, with the atoms at rest and no spin. η is that tensor's asymmetry, from 0 to 1, and near 1 the sign of C_Q means little. Q is 2.85783 for ²H, −25.58 for ¹⁷O, 772 for ¹¹⁵In, 107 for ⁷¹Ga and 122 for ⁶⁷Zn, in mb (Pyykkö, Mol. Phys. 116, 1328, 2018), the last good to 8%. The cores are frozen, so their polarisation is left out. The atoms described are any H, any hydroxyl's O, the nearest metal to any H on metal and, where electrons are trapped, the nearby metal or pair of metals whose spheres gain most s electrons in r²SCAN. Beside an H, those must also match the metals that hold the electrons in our DFT code. If that leaves no O or no metal, the most changed one is added, which is that within 4 Å whose 1s level the defect moves most, up or down. In, Ga and Zn count as bonded to O within 2.65, 2.35 and 2.5 Å, and to H within 2.45, 2.2 and 2.25, and H to O within 1.3.", "film's_making": "The film is modelled by 8 cubic, periodic and stoichiometric cells of 174 atoms, with no surface and no hydrogen of their own. A learned potential cooled each from a melt, at 10 K/ps from 1,900 to 700 K, at no pressure. r²SCAN relaxed the cells to zero pressure, though a cube keeps a shear stress of about 1 GPa, and aged them: it put a vacancy (neutral, and +2) or a proton at each O, or a hydride beside each metal atom, relaxed, undid that and relaxed again, and kept any form that was over 0.04 eV lower with no O–O or metal–metal bond. A wider search can still find lower ones. A sputtered or ALD film isn't made so, and its structure may differ.", "known_errors": "Against PySCF's r²SCAN with all electrons in 11 small molecules, the gradients at In, Ga and Zn were on average 10 to 12% too small with the usual potentials, and 2 to 4% with semicore ones, which free the next s and p shells. With either they were about 4% too small at O, and 3% too large at H. In four cells of amorphous InGaZnO₄, semicore potentials raised In's by 10%, Ga's by 9% and Zn's by 4%. No value here is corrected for that. In five defects' cells with the usual potentials, a cutoff of 600 eV or four k-points moved an element's in r²SCAN by under 1% on average. No larger cell was tried, and no second code has repeated a film.", "lab_check": "Against seven measured couplings of Zn, Ga and O in crystalline oxides and hydroxides, r²SCAN's median miss was 20%, which misses our bar of 15%, LAK's 20% and HSE06's 18%. r²SCAN's were 20 to 26% too small at three Ga, 43% at the one Zn, and up to 17% too large at three O. With semicore potentials, which we tried afterwards, its median miss was 18%. We found none at In or H, or in a film.", "series": "Quadrupole couplings: pairs of H in oxygen vacancies in amorphous In–Ga–Zn oxide (In:Ga:Zn = 3:2:1)", "cell": {"name": "cell 5, site 73", "atoms_with_no_defect": "In36 Ga24 Zn12 O102", "side_Å": 12.98, "film's_density_g/cm³": 6.15}, "charge": "+2", "hydrogen_is": "one H on metal and a hydroxyl", "metals_about_the_vacant_site_in_the_perfect_film": "In2Ga", "atoms_within_4_Å_of_the_defect_or_described_below,_by_their_numbers_in_this_cell,_xyz_in_Å": "the vacant site: 0.05 -0.25 -0.10; H 173: 0.00 0.00 0.00; H 174: -0.63 -3.31 1.34; O 145: -0.38 -2.69 2.04; In 27: 0.30 1.20 -1.42; In 1: -0.66 0.06 1.82; O 166: 0.38 -5.32 0.82; Ga 53: 1.45 -2.25 1.72; O 104: -2.49 -4.29 0.24; O 96: -2.39 -0.41 0.72; O 117: 1.92 1.92 -0.08; In 35: -1.69 -3.43 3.84; Ga 37: -1.32 -5.74 0.23; Ga 42: 1.57 -1.82 -1.80; O 92: 1.69 -2.49 -0.13; O 76: 1.97 -0.06 -2.11; Zn 62: -2.82 -2.22 -0.11; O 163: 1.30 -0.57 2.48; O 168: -1.62 2.18 -1.47; O 88: -0.71 0.36 -3.10; O 124: 0.17 2.02 2.48; O 147: -0.31 -4.96 4.11; In 32: 0.97 -5.81 2.70; O 141: 0.08 -2.44 -2.62; Ga 40: -1.39 -1.35 -2.98; In 4: -3.06 1.56 -0.19; In 2: 2.20 1.65 2.09; O 100: -3.13 -1.98 3.39; O 132: 2.85 -3.35 2.08; O 116: -3.44 -4.62 3.48; O 159: -2.77 -1.94 -1.98; In 12: 3.64 0.75 -0.87; Zn 65: 1.32 -5.64 -1.03; O 136: 0.83 3.07 -2.34; O 110: -2.01 0.68 3.36; O 155: -0.78 -6.05 -1.57", "nuclei": [{"nucleus": "²H of atom 173", "is": "an H on metal", "neighbours_(and_how_many_O_each_metal_has)": "In at 1.88 Å (5 O), In at 1.94 Å (4 O); nearest O at 2.53 and 2.71 Å", "C_Q_MHz": {"r²SCAN": 0.059, "LAK": 0.062, "HSE06": 0.061}, "η": {"r²SCAN": 0.24, "LAK": 0.23, "HSE06": 0.25}}, {"nucleus": "²H of atom 174", "is": "a hydroxyl's H", "neighbours_(and_how_many_O_each_metal_has)": "nearest O at 0.972 and 2.31 Å; its O has Ga at 1.91 Å (4 O), In at 2.34 Å (6 O)", "C_Q_MHz": {"r²SCAN": 0.283, "LAK": 0.283, "HSE06": 0.284}, "η": {"r²SCAN": 0.06, "LAK": 0.06, "HSE06": 0.06}}, {"nucleus": "¹⁷O of atom 145", "is": "a hydroxyl's O", "neighbours_(and_how_many_O_each_metal_has)": "Ga at 1.91 Å (4 O), In at 2.34 Å (6 O); H at 0.972 Å", "from_the_defect_Å": 0.97, "in_the_perfect_film": "Ga at 1.86 Å (4 O), In at 2.11 Å (5 O), In at 2.20 Å (6 O)", "moved_from_there_Å": 0.37, "in_the_perfect_film_in_r²SCAN": {"C_Q_MHz": 4.34, "η": 0.57}, "C_Q_MHz": {"r²SCAN": -5.77, "LAK": -5.98, "HSE06": 5.88}, "η": {"r²SCAN": 0.99, "LAK": 0.89, "HSE06": 0.97}}, {"nucleus": "¹¹⁵In of atom 27", "is": "the nearest metal to an H on metal", "neighbours": "O at 2.13, 2.15, 2.16, 2.20 and 2.22 Å; H at 1.88 Å; nearest metal Ga at 3.08 Å", "from_the_defect_Å": 1.88, "in_the_perfect_film": "O at 2.08, 2.12, 2.13, 2.18, 2.20 and 2.31 Å; nearest metal Ga at 2.87 Å", "moved_from_there_Å": 0.14, "in_the_perfect_film_in_r²SCAN": {"C_Q_MHz": 232, "η": 0.48}, "C_Q_MHz": {"r²SCAN": 114, "LAK": 113, "HSE06": 118}, "η": {"r²SCAN": 0.92, "LAK": 0.92, "HSE06": 0.95}}], "other_atoms_within_4_Å": {"columns": "the atom (and its neighbours), its distance from the defect in Å, C_Q in MHz in the perfect film in r²SCAN, the same here in r²SCAN, LAK and HSE06, and η here in r²SCAN", "rows": ["In 1 (4 O and 1 H, was 6 O) 1.94 131 351 346 367 0.28", "O 166 (InGaZn) 2.31 5.43 5.00 -4.69 -5.22 0.99", "Ga 53 (4 O) 2.37 -20.5 -22.3 -22.3 -23.4 0.66", "O 104 (Ga2Zn) 2.37 5.71 5.72 5.31 5.94 0.21", "O 96 (In3Zn) 2.53 -2.40 2.87 2.74 2.94 0.53", "O 117 (In3Ga) 2.72 -1.49 1.22 1.15 1.28 0.90", "In 35 (6 O, was 5 O) 2.72 223 309 308 324 0.95", "Ga 37 (4 O) 2.76 15.1 12.5 12.5 13.2 0.35", "Ga 42 (4 O) 2.77 13.4 22.6 22.6 23.3 0.20", "O 92 (InGa2) 2.78 5.51 5.15 4.78 5.38 0.86", "O 76 (In3Ga) 2.79 -1.92 -1.53 -1.48 -1.57 0.39", "Zn 62 (4 O) 2.84 22.8 22.4 22.9 22.7 0.91", "O 163 (In3Ga) 2.86 3.12 3.66 3.34 3.91 0.29", "O 168 (In2Ga) 3.09 5.11 4.76 4.47 4.96 0.31", "O 88 (In2Ga) 3.16 2.85 3.65 3.38 3.86 0.52", "O 124 (In4) 3.20 1.31 -1.02 -0.95 1.18 0.99", "O 147 (In3) 3.24 4.70 3.90 3.46 4.23 0.21", "In 32 (4 O, was 5 O) 3.27 -315 -297 -293 -318 0.36", "O 141 (Ga3) 3.34 5.18 5.19 4.85 5.34 0.41", "Ga 40 (4 O) 3.40 22.0 20.1 20.0 20.8 0.84", "In 4 (6 O) 3.44 -286 -285 -283 -301 0.93", "In 2 (6 O) 3.46 -248 -226 -224 -236 0.67", "O 100 (In2Zn2, was In3Zn2) 3.49 -2.88 -3.70 -3.44 -3.95 0.64", "O 132 (In2Ga) 3.56 5.39 -3.91 -3.66 -4.09 0.21", "O 116 (In2GaZn) 3.77 -2.74 -2.52 -2.34 -2.69 0.31", "O 159 (GaZn2) 3.80 5.41 5.45 5.00 5.67 0.57", "In 12 (6 O) 3.80 -153 -126 -125 -132 0.22", "Zn 65 (5 O) 3.85 18.5 21.4 21.9 21.7 0.65", "O 136 (In2Ga2) 3.95 -1.94 -2.14 -2.06 -2.19 0.74", "O 110 (In2GaZn) 3.97 -2.90 -2.71 -2.75 -2.69 0.81", "O 155 (InGa2Zn) 4.00 -3.59 -3.50 -3.32 -3.61 0.56"]}, "run_times": ["r²SCAN ground state, with core levels and field gradients, in VASP, 2 runs (174 to 175 atoms): 596 to 776 s each on 16 vCPUs (AMD EPYC, Intel Xeon).", "LAK ground state, with core levels and field gradients, in VASP (175 atoms): 691 s on 16 vCPUs (Intel Xeon).", "HSE06 ground state, with core levels and field gradients, in VASP (175 atoms): 3,301 s on 16 vCPUs (AMD EPYC)."]}